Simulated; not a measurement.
{"molecule": "MoOCl2", "what": "How dichlorooxomolybdenum ionises, takes up an electron and breaks into ions, in the gas", "formula": "Cl2MoO", "about": "Each species is calculated as one molecule in vacuum, in its lowest form found. Molecules are chosen to fill series, and some have never been made.", "series": ["The ions of MOCl2, in the gas", "The ions of MoCl2X (X doubly bound), in the gas", "The ions of Mo(O)X2, in the gas", "The ions of MoOₙCl2, in the gas", "The ions of MoOClₙ, in the gas", "Ions by the loss of O from MOCl2, in the gas", "Ions by the loss of X from MoCl2X (X doubly bound), in the gas", "Ions by the loss of O from Mo(O)X2, in the gas", "Ions by the loss of O from MoOClₙ, in the gas", "Ions by the loss of Cl from MOCl2, in the gas", "Ions by the loss of Cl from MoCl2X (X doubly bound), in the gas", "Ions by the loss of X from Mo(O)X2, in the gas", "Ions by the loss of Cl from MoOₙCl2, in the gas", "Ions by the loss of Cl from MoOClₙ, in the gas"], "method": {"program": "PySCF 2.15.1, with density fitting. Our own code converges most of its orbitals, by direct minimisation, moves the atoms, and does some of its sums in a faster order.", "structures": "Relaxed in ωB97X-D3(BJ) and def2-TZVP (def2-SVP on C and H past 12 atoms), with core potentials beyond Kr, and with diffuse s and p functions for an anion. Differences of its forces gave the harmonic vibrations. Hirshfeld's charges and spins rest on spherical, spin-restricted Hartree–Fock atoms in their ground configurations, with fractional fillings.", "search": "A neutral's shapes, conformers and spins were searched with the learned potential OrbMol-v2, and then with DFT. Each ion was relaxed in its likely spins, first in def2-SVP, from the neutral's structure, from forms that the potential proposed and, with up to 8 atoms, from stretched and bent ones. It's the lowest form that any start reached, even if its bonds changed. Other isomers weren't searched for, and may lie lower.", "energies": "Differences of single points on those structures, with all electrons and scalar relativity (X2C), in x2c-TZVPPall with diffuse s, p and d functions (on H, x2c-TZVPall with a diffuse s). Each electronic state is the lowest found in ωB97X-D3(BJ), and the other methods start from it. Open shells are unrestricted, and so is a singlet where that was found to lower it. The main method is ωB97M-V, whose VV10 term is added after convergence, and B2GP-PLYP is a double hybrid. Each species has the spin that is lowest in ωB97M-V, unless all three other functionals put another lower. PBE0, and r²SCAN more so, tend to spread a hole or an extra electron too widely, which makes such ions too stable. An anion counts only if it holds its electron, in ωB97M-V and at its own structure, since the energy of one that doesn't depends on the basis.", "CCSD(T)": "On BHandHLYP's determinant of the same state, in x2c-QZVPPall with diffuse s to f functions (on H, x2c-TZVPPall with diffuse s and p). The empty orbitals are cut to the natural ones with fillings over about 10⁻⁴, and MP2 adds the rest. The valence is correlated, with the outer core of groups 1 to 12 and the filled d shell of groups 13 and 14. It isn't extrapolated to a complete basis.", "shared_terms": "Every method's value includes the same spin–orbit shift, from two-component X2C with Boettger's screening, in a split-valence basis, with 30% exact and 70% non-collinear Slater exchange, whose spin part is scaled where a transition metal's spin would otherwise change. In tests that scaling itself lowered a state by up to 0.14 eV (2% of an ionisation energy), and which states had it isn't recorded. The shift can also miss much of a degenerate level's lowering, which matters most in small radicals of heavy metals. Adiabatic values and thresholds are for 0 K, with the same unscaled zero-point energies. Vertical ones have none. An affinity is positive where the anion lies below the neutral.", "neutrals_whose_search_was_refined_in_PBE0-D3(BJ)_in_dft": ["MoOCl2", "MoCl2", "MoOCl"]}, "checks_against_measurements": ["On 24 measured vertical ionisation energies of transition metals' compounds (d⁰ and d¹⁰ halides and oxides, metallocenes and two carbonyls), ωB97M-V is off by a mean of 0.22 eV (2.3%), which passes the limit of 5% that was set beforehand, as do its trends. It had no case like this one, so this counts as unchecked.", "On 23 measured adiabatic ionisation energies of transition metals' compounds (small oxides, carbonyls, Cp compounds and three monofluorides), ωB97M-V is off by a mean of 0.22 eV (2.9%), which passes the limit of 5% that was set beforehand, as do its trends. It had no case like this one, so this counts as unchecked.", "On 36 measured adiabatic electron affinities of transition metals' compounds (mostly oxides and carbonyls, with only two halides), ωB97M-V is off by a mean of 0.20 eV (9.8%), which passes the limit of 12% that was set beforehand, as do its trends. It had no case like this one, so this counts as unchecked.", "On 14 measured vertical detachment energies (two thirds of them of metal halides' closed-shell anions), ωB97M-V is off by a mean of 0.13 eV (2.7%), but that is too few to judge. It gave no value for 1 more. Its mean signed error is -2.0%, and its largest is 0.22 eV. Its differences between related molecules are 17% off, and 5 of the 5 that are clearly not zero have the right sign. The other methods' mean errors are PBE0-D3(BJ) 11.1% on 14, r²SCAN-D4 15.0% on 14, B2GP-PLYP-D3(BJ) 5.4% on 14, CCSD(T) 1.2% on 14.", "On 16 measured thresholds of dissociative ionisation (of halomethanes, three hydrides and three carbonyls), ωB97M-V is off by a mean of 0.25 eV (2.1%), which passes the limit of 3% that was set beforehand, as do its trends. It had no case like this one, so this counts as unchecked.", "Vertical affinities and the other thresholds have no check of their own."], "check_of_the_search": "120 of these molecules, of up to 25 atoms, were drawn at random and calculated again from other starts, with twice the search. Of 63 main-group ones, 59 kept their ionisation energies and adiabatic affinity within 0.05 eV (about 0.5% of an ionisation energy), and in 1 a value changed by over 0.2 eV or only one search found the ion. Of 57 with a transition metal, 54 kept their ionisation energies and adiabatic affinity within 0.05 eV (about 0.5% of an ionisation energy), and in none a value changed by over 0.2 eV or only one search found the ion.", "check_in_a_second_code": "Psi4 1.11 repeated ωB97M-V's single points for 56 small molecules drawn at random, from its own first guess and with no search for the electronic state. Of 99 adiabatic ionisation energies and affinities, 88 agree within 0.02 eV (about 0.2% of an ionisation energy, or 1% of an affinity), and 9 differ by over 0.1 eV. In 8 of those Psi4's total energies are the higher, as they would be if it stopped in a higher state. The median difference is 0.3 meV. ", "doubts": ["Some of these results are doubtful; see the notes after them."], "ionisation": {"vertical_ionisation_energy": {"eV": {"ωB97M-V": 9.66, "PBE0-D3(BJ)": 9.53, "r²SCAN-D4": 9.23, "B2GP-PLYP-D3(BJ)": 9.29, "CCSD(T)": 9.41}, "agreement": "They agree on its sign, and span 0.43 eV (4% of ωB97M-V's).", "of_which_eV": {"spin–orbit": 0.0}}, "adiabatic_ionisation_energy": {"eV": {"ωB97M-V": 9.34, "PBE0-D3(BJ)": 9.2, "r²SCAN-D4": 8.97, "B2GP-PLYP-D3(BJ)": 9.02, "CCSD(T)": 9.2}, "agreement": "They agree on its sign, and span 0.37 eV (4% of ωB97M-V's).", "of_which_eV": {"zero-point": 0.02, "spin–orbit": 0.0}}, "the_ion's_relaxation_from_the_neutral's_structure_in_ωB97M-V_eV": -0.34, "the_orbital_that_is_emptied_in_ωB97M-V": {"percent_on": {"Mo 4d": 66, "Cl 3p": 32}, "rms_radius_Å": 1.6, "without_that_electron_it_is_a": "doublet"}}, "attachment": {"vertical_electron_affinity": {"eV": {"ωB97M-V": 2.08, "PBE0-D3(BJ)": 1.87, "r²SCAN-D4": 1.8, "B2GP-PLYP-D3(BJ)": 1.95, "CCSD(T)": 2.01}, "agreement": "They agree on its sign, and span 0.28 eV (13% of ωB97M-V's).", "of_which_eV": {"spin–orbit": 0.0}}, "adiabatic_electron_affinity": {"eV": {"ωB97M-V": 2.21, "PBE0-D3(BJ)": 1.97, "r²SCAN-D4": 1.91, "B2GP-PLYP-D3(BJ)": 2.07, "CCSD(T)": 2.15}, "agreement": "They agree on its sign, and span 0.30 eV (14% of ωB97M-V's).", "of_which_eV": {"zero-point": 0.01, "spin–orbit": 0.01}}, "anion's_vertical_detachment_energy": {"eV": {"ωB97M-V": 2.28, "PBE0-D3(BJ)": 2.06, "r²SCAN-D4": 1.97, "B2GP-PLYP-D3(BJ)": 2.12, "CCSD(T)": 2.19}, "agreement": "They agree on its sign, and span 0.31 eV (14% of ωB97M-V's).", "of_which_eV": {"spin–orbit": 0.01}}, "the_ion's_relaxation_from_the_neutral's_structure_in_ωB97M-V_eV": -0.11, "the_extra_electron's_orbital_in_the_relaxed_anion_in_ωB97M-V": {"percent_on": {"Mo 4d": 74, "Mo 5s": 20}, "rms_radius_Å": 1.5, "without_that_electron_it_is_a": "triplet"}}, "breaking": {"a_threshold_is": "The least energy that an electron has to bring, for two parts at rest in their lowest forms. An ion can appear later than that, since no barrier or rate of breaking is calculated, and attachment happens only at the molecule's resonances, which aren't calculated either. A negative threshold means that the step gives out energy. To break a bond into neutrals or an ion pair, an electron usually has to excite the molecule first, which can take several eV more than the energy given. Only the breaks that are listed were calculated, and another, such as one within a ligand or the loss of H2 or HX, may need less.", "breaks": [{"parts": [{"species": "MoCl2", "name": "molybdenum dichloride", "spins": {"MoCl2": "quintet", "MoCl2⁺": "quartet", "MoCl2⁻": "sextet"}, "in_ωB97M-V_eV": {"adiabatic ionisation energy": 8.69, "adiabatic electron affinity": 2.35}}, {"species": "O", "name": "oxygen atom", "spins": {"O": "triplet", "O⁺": "quartet", "O⁻": "doublet"}, "in_ωB97M-V_eV": {"adiabatic ionisation energy": 13.79, "adiabatic electron affinity": 1.47}}], "thresholds": [{"bond dissociation energy at 0 K": "MoOCl2 → MoCl2 + O", "eV": {"ωB97M-V": 6.52, "PBE0-D3(BJ)": 6.44, "r²SCAN-D4": 6.77, "B2GP-PLYP-D3(BJ)": 6.89, "CCSD(T)": 6.79}, "agreement": "They agree on its sign, and span 0.45 eV (7% of ωB97M-V's).", "of_which_eV": {"zero-point": -0.09, "spin–orbit": 0.0}}, {"dissociative ionisation": "e⁻ + MoOCl2 → MoCl2⁺ + O + 2 e⁻", "eV": {"ωB97M-V": 15.21, "PBE0-D3(BJ)": 15.07, "r²SCAN-D4": 15.3, "B2GP-PLYP-D3(BJ)": 15.45, "CCSD(T)": 15.41}, "agreement": "They agree on its sign, and span 0.38 eV (2% of ωB97M-V's).", "of_which_eV": {"zero-point": -0.08, "spin–orbit": -0.01}, "dissociation_energy_of_MoOCl2⁺_into_these_in_ωB97M-V_eV": 5.87}, {"dissociative ionisation": "e⁻ + MoOCl2 → MoCl2 + O⁺ + 2 e⁻", "eV": {"ωB97M-V": 20.31, "PBE0-D3(BJ)": 20.27, "r²SCAN-D4": 20.46, "B2GP-PLYP-D3(BJ)": 20.54, "CCSD(T)": 20.3}, "agreement": "They agree on its sign, and span 0.27 eV (1% of ωB97M-V's).", "of_which_eV": {"zero-point": -0.09, "spin–orbit": 0.0}, "dissociation_energy_of_MoOCl2⁺_into_these_in_ωB97M-V_eV": 10.97}, {"dissociative attachment": "e⁻ + MoOCl2 → MoCl2⁻ + O", "eV": {"ωB97M-V": 4.17, "PBE0-D3(BJ)": 4.06, "r²SCAN-D4": 4.44, "B2GP-PLYP-D3(BJ)": 4.53, "CCSD(T)": 4.35}, "agreement": "They agree on its sign, and span 0.47 eV (11% of ωB97M-V's).", "of_which_eV": {"zero-point": -0.1, "spin–orbit": 0.01}, "dissociation_energy_of_MoOCl2⁻_into_these_in_ωB97M-V_eV": 6.37}, {"dissociative attachment": "e⁻ + MoOCl2 → MoCl2 + O⁻", "eV": {"ωB97M-V": 5.05, "PBE0-D3(BJ)": 5.07, "r²SCAN-D4": 5.29, "B2GP-PLYP-D3(BJ)": 5.52, "CCSD(T)": 5.4}, "agreement": "They agree on its sign, and span 0.47 eV (9% of ωB97M-V's).", "of_which_eV": {"zero-point": -0.09, "spin–orbit": 0.0}, "dissociation_energy_of_MoOCl2⁻_into_these_in_ωB97M-V_eV": 7.26}, {"ion pair": "e⁻ + MoOCl2 → MoCl2⁺ + O⁻ + e⁻", "eV": {"ωB97M-V": 13.74, "PBE0-D3(BJ)": 13.71, "r²SCAN-D4": 13.81, "B2GP-PLYP-D3(BJ)": 14.07, "CCSD(T)": 14.02}, "agreement": "They agree on its sign, and span 0.36 eV (3% of ωB97M-V's).", "of_which_eV": {"zero-point": -0.08, "spin–orbit": -0.01}}]}, {"parts": [{"species": "MoOCl", "name": "chlorooxomolybdenum", "spins": {"MoOCl": "quartet", "MoOCl⁺": "triplet", "MoOCl⁻": "triplet"}, "in_ωB97M-V_eV": {"adiabatic ionisation energy": 8.26, "adiabatic electron affinity": 1.53}}, {"species": "Cl", "name": "chlorine atom", "spins": {"Cl": "doublet", "Cl⁺": "triplet", "Cl⁻": "singlet"}, "in_ωB97M-V_eV": {"adiabatic ionisation energy": 12.99, "adiabatic electron affinity": 3.59}}], "thresholds": [{"bond dissociation energy at 0 K": "MoOCl2 → MoOCl + Cl", "eV": {"ωB97M-V": 4.4, "PBE0-D3(BJ)": 4.38, "r²SCAN-D4": 4.45, "B2GP-PLYP-D3(BJ)": 4.44, "CCSD(T)": 4.35}, "agreement": "They agree on its sign, and span 0.10 eV (2% of ωB97M-V's).", "of_which_eV": {"zero-point": -0.05, "spin–orbit": -0.04}}, {"dissociative ionisation": "e⁻ + MoOCl2 → MoOCl⁺ + Cl + 2 e⁻", "eV": {"ωB97M-V": 12.66, "PBE0-D3(BJ)": 12.7, "r²SCAN-D4": 12.82, "B2GP-PLYP-D3(BJ)": 12.65, "CCSD(T)": 12.69}, "agreement": "They agree on its sign, and span 0.17 eV (1% of ωB97M-V's).", "of_which_eV": {"zero-point": -0.03, "spin–orbit": -0.04}, "dissociation_energy_of_MoOCl2⁺_into_these_in_ωB97M-V_eV": 3.33}, {"dissociative ionisation": "e⁻ + MoOCl2 → MoOCl + Cl⁺ + 2 e⁻", "eV": {"ωB97M-V": 17.39, "PBE0-D3(BJ)": 17.35, "r²SCAN-D4": 17.48, "B2GP-PLYP-D3(BJ)": 17.33, "CCSD(T)": 17.25}, "agreement": "They agree on its sign, and span 0.23 eV (1% of ωB97M-V's).", "of_which_eV": {"zero-point": -0.05, "spin–orbit": -0.01}, "dissociation_energy_of_MoOCl2⁺_into_these_in_ωB97M-V_eV": 8.05}, {"dissociative attachment": "e⁻ + MoOCl2 → MoOCl⁻ + Cl", "eV": {"ωB97M-V": 2.88, "PBE0-D3(BJ)": 3.08, "r²SCAN-D4": 3.19, "B2GP-PLYP-D3(BJ)": 2.99, "CCSD(T)": 2.84}, "agreement": "They agree on its sign, and span 0.35 eV (12% of ωB97M-V's).", "of_which_eV": {"zero-point": -0.06, "spin–orbit": -0.05}, "dissociation_energy_of_MoOCl2⁻_into_these_in_ωB97M-V_eV": 5.08}, {"dissociative attachment": "e⁻ + MoOCl2 → MoOCl + Cl⁻", "eV": {"ωB97M-V": 0.82, "PBE0-D3(BJ)": 0.86, "r²SCAN-D4": 0.88, "B2GP-PLYP-D3(BJ)": 0.93, "CCSD(T)": 0.82}, "agreement": "They agree on its sign, and span 0.11 eV (13% of ωB97M-V's).", "of_which_eV": {"zero-point": -0.05, "spin–orbit": 0.0}, "dissociation_energy_of_MoOCl2⁻_into_these_in_ωB97M-V_eV": 3.03}, {"ion pair": "e⁻ + MoOCl2 → MoOCl⁺ + Cl⁻ + e⁻", "eV": {"ωB97M-V": 9.08, "PBE0-D3(BJ)": 9.18, "r²SCAN-D4": 9.25, "B2GP-PLYP-D3(BJ)": 9.14, "CCSD(T)": 9.17}, "agreement": "They agree on its sign, and span 0.17 eV (2% of ωB97M-V's).", "of_which_eV": {"zero-point": -0.03, "spin–orbit": 0.0}}]}], "notes": ["In ωB97M-V the lowest dissociative ionisation here is e⁻ + MoOCl2 → MoOCl⁺ + Cl + 2 e⁻, at 12.66 eV. It's the lowest in the other methods too.", "In ωB97M-V the lowest dissociative attachment here is e⁻ + MoOCl2 → MoOCl + Cl⁻, at 0.82 eV. It's the lowest in the other methods too."]}, "structures": [{"species": "MoOCl2", "spin": "triplet", "⟨S²⟩_in_ωB97M-V": 2.01, "spins_relaxed": ["singlet", "triplet"], "electronic_energies_of_other_low_spins_over_this_one_eV": {"singlet": {"ωB97M-V": 0.27, "PBE0-D3(BJ)": 0.29, "r²SCAN-D4": 0.18, "B2GP-PLYP-D3(BJ)": 0.26, "note": "This is a mixture of spins (⟨S²⟩ is 0.90 in ωB97M-V), so the pure singlet's gap may differ much. It's probably about twice as large."}}, "in_ωB97X-D3(BJ)": {"parts": [{"part": "Mo", "count": 1, "Hirshfeld_charge_e": 0.73, "Hirshfeld_spin": 1.85}, {"part": "O", "count": 1, "distances_Å": {"Mo–O": 1.639}, "Hirshfeld_charge_e": -0.29, "Hirshfeld_spin": -0.06}, {"part": "Cl", "count": 2, "distances_Å": {"Mo–Cl": 2.268}, "Hirshfeld_charge_e": -0.22, "Hirshfeld_spin": 0.1}], "angles_degrees": {"Cl–Mo–Cl": [120], "Cl–Mo–O": [120]}, "zero_point_energy_eV": 0.147, "harmonic_wavenumbers_cm⁻¹": "104 115 197 398 449 1112", "atoms_Å": "Mo 0.000 0.000 0.000; O 0.373 -1.594 0.082; Cl -2.047 0.654 -0.725; Cl 1.535 1.562 0.593"}}, {"species": "MoOCl2⁺", "spin": "doublet", "⟨S²⟩_in_ωB97M-V": 0.76, "spins_relaxed": ["doublet", "quartet"], "starts_relaxed": {"by the learned potential": 24, "by DFT": 9}, "in_ωB97X-D3(BJ)": {"parts": [{"part": "Mo", "count": 1, "Hirshfeld_charge_e": 1.05, "Hirshfeld_spin": 0.91}, {"part": "O", "count": 1, "distances_Å": {"Mo–O": 1.617}, "Hirshfeld_charge_e": -0.15, "Hirshfeld_spin": -0.03}, {"part": "Cl", "count": 2, "distances_Å": {"Mo–Cl": 2.166}, "Hirshfeld_charge_e": 0.05, "Hirshfeld_spin": 0.06}], "angles_degrees": {"Cl–Mo–Cl": [114], "Cl–Mo–O": [111]}, "zero_point_energy_eV": 0.167, "harmonic_wavenumbers_cm⁻¹": "102 171 252 483 528 1165", "atoms_Å": "Mo 0.000 0.000 0.000; O 0.540 -1.461 -0.433; Cl -1.710 0.575 -1.199; Cl 1.608 1.451 -0.009"}}, {"species": "MoOCl2⁻", "spin": "doublet", "⟨S²⟩_in_ωB97M-V": 0.76, "spins_relaxed": ["doublet", "quartet"], "electronic_energies_of_other_low_spins_over_this_one_eV": {"quartet": {"ωB97M-V": 0.3, "PBE0-D3(BJ)": 0.12, "r²SCAN-D4": 0.11, "B2GP-PLYP-D3(BJ)": 0.33}}, "starts_relaxed": {"by the learned potential": 40, "by DFT": 16}, "in_ωB97X-D3(BJ)": {"parts": [{"part": "Mo", "count": 1, "Hirshfeld_charge_e": 0.22, "Hirshfeld_spin": 0.92}, {"part": "O", "count": 1, "distances_Å": {"Mo–O": 1.659}, "Hirshfeld_charge_e": -0.42, "Hirshfeld_spin": -0.03}, {"part": "Cl", "count": 2, "distances_Å": {"Mo–Cl": 2.342}, "Hirshfeld_charge_e": -0.4, "Hirshfeld_spin": 0.06}], "angles_degrees": {"Cl–Mo–Cl": [122], "Cl–Mo–O": [119]}, "zero_point_energy_eV": 0.135, "harmonic_wavenumbers_cm⁻¹": "93 140 189 324 376 1060", "atoms_Å": "Mo 0.000 0.000 0.000; O 0.471 -1.580 -0.190; Cl -2.181 0.619 -0.589; Cl 1.534 1.551 0.851"}}], "notes_on_the_results": {"doubts": ["ωB97M-V is 0.35 eV from CCSD(T) for e⁻ + MoOCl2 → MoCl2 + O⁻, so the main value is unsure.", "CCSD(T) is unsure, since its triples move it by 0.82 eV for e⁻ + MoOCl2 → MoCl2⁻ + O (and over 0.6 eV for 2 more thresholds).", "The methods disagree on the spin of MoOCl⁻: the quintet is lower in PBE0-D3(BJ) and r²SCAN-D4, by up to 0.12 eV. The relaxed MoOCl⁻ is taken as the triplet in every method."]}, "run_times": ["ωB97X-D3(BJ) relaxations of a neutral species, with its vibrations, and its single points in four functionals and with spin–orbit coupling, and its ions at that structure, its Hartree–Fock orbitals and its dipole in small fields, in PySCF, 5 runs (1 to 4 atoms): 20 to 1,167 s each on 4 vCPUs (AMD EPYC).", "CCSD(T) in a quadruple-zeta basis, in PySCF, 6 runs (4 atoms): 417 to 876 s each on 16 vCPUs (AMD EPYC, Intel Xeon).", "search over the ions' shapes, conformers and spins, with the learned potential OrbMol-v2, 3 runs (3 to 4 atoms): 19 to 30 s each on 4 vCPUs (AMD EPYC).", "ωB97X-D3(BJ) relaxations of a cation, with its vibrations, and its single points in four functionals and with spin–orbit coupling, in PySCF, 5 runs (1 to 4 atoms): 7 to 790 s each on 4 vCPUs (AMD EPYC, Intel Xeon).", "ωB97X-D3(BJ) relaxations of an anion, with its vibrations, and its single points in four functionals and with spin–orbit coupling, in PySCF, 5 runs (1 to 4 atoms): 10 to 1,063 s each on 4 vCPUs (AMD EPYC, Intel Xeon).", "CCSD(T) in a quadruple-zeta basis, in PySCF, 12 runs (3 atoms): 132 to 445 s each on 8 vCPUs (AMD EPYC, Intel Xeon).", "CCSD(T) in a quadruple-zeta basis, in PySCF, 6 runs (1 atoms): 5 to 10 s each on 4 vCPUs (AMD EPYC)."]}